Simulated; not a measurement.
{"formula": "SrAl4", "space_group": "I4/mmm", "property": "electron–phonon coupling and superconductivity", "method": {"name": "Harmonic phonons and their coupling to the electrons by linear response in r²SCAN, without spin–orbit coupling, and then the isotropic Eliashberg equations, with an assumed μ* of 0.13, the conventional value (arXiv:cond-mat/9604124), which we take at the phonons' root mean square energy", "program": "dft", "known_error": "In our tests on 39 superconductors it gave 0.3 to 5.5 times the measured transition temperature, and typically 1.3 times, on 20 its λ was typically 1.5 times the value inferred from experiment, and a few metals that hardly superconduct, or don't, got transitions of up to 12 K."}, "notes": ["The mesh of phonons stands for a supercell 13 Å wide. The electrons' smearing of 0.4 eV, with which the phonons were calculated, can hide a weak charge-density wave. For the sums over the Fermi surface, the phonons and their coupling were interpolated onto a much denser mesh.", "The anisotropic transition temperature is from equations that let the gap vary over the Fermi surface, and follow the density of states away from the Fermi level.", "A transition temperature of zero means that none was found down to 0.1 K."], "structure": {"cell": {"a": 4.455, "c": 11.208}, "sites": [["Sr", "2a", 0, 0, 0], ["Al", "4d", 0, 0.5, 0.25], ["Al", "4e", 0, 0, 0.3833]], "relaxed_in": "r²SCAN", "starting_structure": "a calculated one from the Materials Project"}, "values": {"electron_phonon_coupling_lambda": 0.35, "lambda_by_the_element_that_moves": {"Sr": 0.09, "Al": 0.25}, "three_lowest_branches_share_of_lambda_percent": 36, "most_strongly_coupled_share_of_the_zone_that_gives_half_of_lambda_percent": 23, "superconducting_temperature_K": 0.0, "superconducting_temperature_at_other_mu_star_K": {"0.10": 0.25, "0.16": 0}, "superconducting_temperature_anisotropic_K": 0.11, "sommerfeld_coefficient_with_phonon_enhancement_mJ_per_K2_per_mol_of_formula_units": 3.8, "states_of_both_spins_at_fermi_level_per_eV_per_atom": 0.24, "plasma_energy_eV": 4.4, "root_mean_square_fermi_speed_1e6_m_per_s": 0.83, "coupling_weighted_logarithmic_mean_phonon_energy_meV": 15, "coupling_weighted_root_mean_square_phonon_energy_meV": 22, "lambda_times_mean_square_phonon_energy_meV2": 170, "phonon_energy_below_which_half_of_lambda_lies_meV": 15, "highest_phonon_energy_meV": 47}, "ground_state": {"method": "r²SCAN", "program": "dft", "energy_above_hull_meV_per_atom": 0, "magnetic_order": "none"}, "notes_on_the_results": {"notes": ["With an eighth of the points on the mesh for the Fermi surface, λ comes out 2% lower. The full mesh's density of states is within 3% of the converged one. The phonons' own mesh wasn't refined. At q = (0.5, 0, 0.5) in the reciprocal axes of the cell that is given, where a distortion would double the primitive cell, the phonons are merely interpolated, so an instability there could be missed."]}, "run_times": {"this_property": ["r²SCAN single point, 2 runs (5 atoms): 5 s (75 k-points) and 8 s (864 k-points) on 4 vCPUs (AMD EPYC).", "r²SCAN relaxation (5 atoms, 400 k-points, 2 steps): 8 s on 4 vCPUs (AMD EPYC).", "r²SCAN DFPT electron–phonon coupling with its ground state, Boltzmann resistivity and Eliashberg equations (5 atoms, 432 k-points, 16-point q-mesh, 8,192-point fine k- and q-mesh): 27 min on 16 vCPUs (AMD EPYC).", "Together these used 7.1 vCPU-hours."]}}